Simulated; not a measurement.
{"formula": "Ni2AlO4", "space_group": "Fd-3m", "property": "magnetic ground state among collinear orders", "method": {"name": "r²SCAN+U (U = 2.4 eV on Ni)", "program": "dft", "known_error": "On oxides and halides with a U in our tests, it told rightly whether a magnet has a net moment or is an antiferromagnet in 158 of 184, missed measured ordered moments by 0.3 μB on average, and gave an order to 10 of 11 that really have none. Its competing phases and elements may have used any of our builds. Put on one zero, their energies agreed within 0.13 meV per atom in nine of ten, but about one magnetic run in fifty ended in another state."}, "notes": ["The moments are spins alone, and a site's is that within a sphere whose radius is about 0.4 of its atom's shortest bond.", "The polarisation is averaged over about 0.1 eV."], "caution": "Some of these results are doubtful; see the notes after them.", "structure": {"origin_choice": 2, "cell": {"a": 8.126}, "sites": [["Ni", "16c", 0, 0, 0], ["Al", "8b", 0.375, 0.375, 0.375], ["O", "32e", 0.2475, 0.2475, 0.2475]], "relaxed_in": "r²SCAN+U (U = 2.4 eV on Ni)", "starting_structure": "a calculated one from the Materials Project"}, "values": {"magnetic_order": "ferromagnetic", "kind_of_order_is_decided_in_this_method": true, "net_moment_μB_per_formula_unit": 3.0, "magnetisation_T": 0.52, "site_moments_μB": {"Ni": 1.49}, "spin_polarisation_at_fermi_level_percent": 100, "whole_band_gap_of_the_insulating_spin_eV": 4.04, "list_of_orders": [{"order": "parallel spins", "energy_meV_per_magnetic_atom": 0}, {"order": "spins opposed in 2/3 of the Ni–Ni pairs at 2.87 Å and 2/3 at 4.98 Å", "energy_meV_per_magnetic_atom": 38}, {"order": "spins opposed in 1/4 of the Ni–Ni pairs at 2.87 Å and half at 4.98 Å", "energy_meV_per_magnetic_atom": 39}, {"order": "spins opposed in 1/3 of the Ni–Ni pairs at 2.87 Å and 2/3 at 4.98 Å", "energy_meV_per_magnetic_atom": 55}]}, "ground_state": {"method": "r²SCAN+U", "program": "dft", "energy_above_hull_meV_per_atom": 51}, "notes_on_the_results": {"notes": ["By their coarse meshes of k-points, the list's energies can be several meV off.", "This is the lowest state found from six collinear starts. The list's distances and energies, per Ni, are from rougher runs with fewer k-points, on the structure relaxed from parallel spins. With the two compared states relaxed and with the full k-points, the best other state (spins opposed in 1/3 of the pairs at 2.87 Å and 2/3 at 4.98 Å) lies 22 meV per Ni higher. The list leaves out further states, from +74 up.", "The best other state, which lay at +55 meV per Ni in the rougher runs, has relaxed into a structure that differs from the ground state's by a strain of up to 3.2%. A start with parallel spins that is relaxed from there reaches no clearly lower form.", "The Ni ions lie on a symmetry axis and, by a rough count from the net moment, may have their d level partly filled, and no run started from a Jahn–Teller distortion that alternates from ion to ion. So r²SCAN+U could have missed a gap that needs such a distortion, or an order of the orbitals or charges.", "The electrons with a U may settle in several states, and this is the lowest that a search found in this cell.", "It is a half-metal, with its gap in the minority spin.", "The crystal comes out as a metal with its U, which suits insulators: a U favours moments, and an order of charges or orbitals that would open a gap can be missed."]}}